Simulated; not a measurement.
{"formula": "La4SbN2", "space_group": "Cmcm", "property": "electric field gradients and quadrupole couplings", "method": {"name": "r²SCAN", "program": "dft", "known_error": "In our tests on 74 crystals, none a known magnet or with a U, 83 quadrupole couplings lay typically 10% from the measured ones, but small ones can be far off, and in four salts with nearly degenerate d orbitals Fe's Mössbauer splittings were mostly 1.6 to 3 times too large."}, "notes": ["The gradients are for atoms at rest. Vzz is the tensor's principal value of largest size. A coupling is the size of eQVzz/h, for the isotope's tabulated quadrupole moment Q (Stone, IAEA, INDC(NDS)-0833, 2021). A site's number counts its element's sites in the structure's order.", "Spin–orbit coupling is left out, which can move the gradients at and beside Sb. In our tests it moved some heavy elements' by next to nothing, and Bi's in Bi₂Se₃ by over half.", "At La1, La2, La3 and N, a coarser mesh of k-points may change the gradient by up to a quarter, or by 0.04 × 10²¹ V/m² where it is small.", "The gradients are those of the magnetic state, whose order, uneven filling of the orbitals or slight distortion can give a site a gradient or an asymmetry that the structure's symmetry forbids. Where it makes a site's atoms differ, the largest is given. An NQR line leaves out the hyperfine field of that order, which would split it."], "structure": {"cell": {"a": 4.061, "b": 12.801, "c": 13.232}, "sites": [["La", "4a", 0, 0, 0], ["La", "4c", 0, 0.4142, 0.25], ["La", "8f", 0, 0.2641, 0.6015], ["Sb", "4c", 0, 0.1054, 0.25], ["N", "8f", 0, 0.3612, 0.0588]], "relaxed_in": "r²SCAN", "starting_structure": "a calculated one from the Alexandria database"}, "values": {"sites": {"La1": {"Vzz_1e21_V_per_m2": 12.4, "asymmetry": 0.37, "isotope": "139La", "quadrupole_coupling_size_MHz": 61.7, "highest_NQR_line_MHz": 13.0}, "La2": {"Vzz_1e21_V_per_m2": -20.1, "asymmetry": 0.09, "isotope": "139La", "quadrupole_coupling_size_MHz": 100, "highest_NQR_line_MHz": 21.4}, "La3": {"Vzz_1e21_V_per_m2": 7.8, "asymmetry": 0.74, "isotope": "139La", "quadrupole_coupling_size_MHz": 38.8, "highest_NQR_line_MHz": 7.83}, "Sb": {"Vzz_1e21_V_per_m2": -8.14, "asymmetry": 0.2, "Vzz_axis": "along a", "isotope": "121Sb", "quadrupole_coupling_size_MHz": 107, "highest_NQR_line_MHz": 31.8}, "N": {"Vzz_1e21_V_per_m2": -1.52, "asymmetry": 0.06, "isotope": "14N", "quadrupole_coupling_size_MHz": 0.751, "highest_NQR_line_MHz": 0.574}}}, "ground_state": {"method": "r²SCAN", "program": "dft", "energy_above_hull_meV_per_atom": 85, "magnetic_order": "antiferromagnetic"}, "notes_on_the_results": {"notes": ["By Löwdin's projections, Sb's p orbital along the axis of Vzz holds 1.28 electrons, and the two across it 1.26 each on average. These counts move charge from anions to cations, so they compare only between sites with like neighbours, and to about 0.03 electron. In our tests an imbalance of under 0.2 electron followed the gradient poorly.", "The remaining notes are on the crystal's structure and ground state.", "Each spin is spread over several atoms or lies between them. The spin density's absolute value adds up to 0.81 μB per formula unit, and the moments within atomic spheres, without their signs, to 0.09. The state that counts as parallel spins has a net moment of 0.92 μB per formula unit. DFT often gives a metal weak moments that the real one lacks, so this one's may not be real.", "Another opposed order of its spins, which wasn't relaxed, may lie as low, and would have somewhat different moments and bands."]}, "run_times": {"this_property": ["r²SCAN single point with electric field gradients, 2 runs (28 atoms, spin-polarised): 3.7 min (90 k-points) and 5.0 min (168 k-points) on 16 vCPUs (Intel Xeon).", "r²SCAN single point (28 atoms, 144 k-points, spin-polarised): 6.4 min on 16 vCPUs (Intel Xeon).", "Together these used 4.0 vCPU-hours."]}}